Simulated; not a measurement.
{"material": "amorphous Hf₂Si₂O₅N₂", "defect": "B in place of Si", "method": "These results are calculated by density functional theory, in the hybrid HSE06 unless a key names another functional. The film is modelled by 6 periodic cells, with no surface, which were chosen from 12 for a low energy, a wide gap and few dangling bonds. First the learned potential PET-MAD-S 1.6 quenched them from the melt at about 70 K/ps, with springs to keep hot anions from pairing. r²SCAN then aged each by keeping whichever of over 100 local disturbances lowered it, and r²SCAN+rVV10 relaxed it to zero stress. Plain r²SCAN then relaxed its atoms once more. Each site is a random Si atom of a cell. The film only relaxes about the defect, and isn't melted or annealed with it, so an impurity that was there during growth may be bonded otherwise. Our plane-wave PAW DFT code relaxed each charge at fixed volume and spin, first in r²SCAN (500 eV) from distorted starts and from the neighbouring charges' structures, and then in HSE06 (450 eV) from the best of those, at Γ. Spin–orbit coupling and zero-point motion are left out. Charged cells have Kumagai and Oba's correction, and vertical levels that of Gake et al., both in our own code, with the film's dielectric constants from perturbation theory in r²SCAN, at Γ in one to three of its cells.", "known_error": "In our tests, mostly on vacancies, H and main-group guests in oxides and nitrides, a site's thermodynamic level in HSE06 moved by 0.05 eV in VASP at the same structures (root mean square), by 0.2 in a cell four times as large, and by 0.2 with 60% more starts, which moved a mean of six sites by 0.1. Most hardly moved, and a few by 1 eV or more. Those starts moved HSE06's vertical levels by 0.4 eV, and formation energies in both HSE06 and r²SCAN by 0.2, apart from two sites in Si₃N₄. Where we compared them, HSE06's gaps of such cells lay from about 1.5 eV under measured ones (SiO₂ and AlN) to about 1 over (Nb₂O₅), so whether a level near an edge is in a real film's gap isn't settled.", "check_against_measurements": "We found no measured level of an identified defect in an amorphous nitride. In HSE06, eleven vertical levels in amorphous oxides were 0.9 eV from measured absorption, photoemission and detrapping energies (root mean square), which misses our bar of 0.6, though an absorption also has the attraction that these leave out. The error in a change was 1.2 eV, against 2.1 for predicting none. HSE06's thermodynamic levels in two silicate glasses failed against redox potentials in melts: under 80% of pairs were in order, and changes were worse than predicting none. A melt compensates each charge and these cells don't, and the errors follow the defect's charge, by about 1 eV for each unit.", "definitions": "A level is the Fermi level at which two relaxed charges are equal in energy, whatever barrier lies between them. A vertical level keeps the atoms of its first charge, and has no attraction between electron and hole. Each method's edges are its own highest filled and lowest empty levels of the same cell with nothing added. They can be tail states, and they and the film's own traps can lie on the miscoordinated atoms that a fast quench leaves. U is the level at which a charge gains an electron less that at which it loses one. It is given only at sites where every carrier is on or beside the defect, and the spin on the B changes in both steps with no bond between anions made or broken, so its mean needn't be the difference of the mean levels. A carrier counts as spread if under about half of it lies in a sphere of 15 atoms' volume. So small a cell can't hold a shallow, hydrogen-like state. A state with no unpaired electron is spin-restricted. Each method has its own state of each charge, which is the lowest that it found, except that one with a spread carrier has to be 0.7 eV lower to count, and one with a carrier trapped elsewhere 0.5 eV. Charges that weren't tried can be lower, as the film itself can trap further carriers. A bond is any contact within 0.45 Å of the covalent radii's sum that no third atom bridges at over 80°. Formation energies have the Fermi level at the method's own valence edge, and exchange atoms with α-rhombohedral B and Si. They leave out what the glass itself gained, where undoing the defect shows a gain. If the B held all the change, its formal valence would be the charge plus 4. An atom's spin or share is that in its Voronoi cell.", "charges_tried": ["0", "−1"], "site": "3 of 6", "place_angstrom": [8.78, 5.3, 10.76], "bonds_of_the_Si_that_was_there_in_r2scan": "O at 1.59, O at 1.60, O at 1.65, O at 1.67 Å", "the_host_cells_atoms_by_number_of_bonds_in_r2scan": {"Hf": {"5": 3, "6": 10, "7": 6, "8": 1}, "N": {"3": 8, "4": 12}, "O": {"2": 19, "3": 29, "4": 2}, "Si": {"4": 20}}, "structure_before_relaxing_made_from_the_r2scan_host": {"lattice_angstrom": [[11.173, -0.176, -0.069], [-0.179, 10.905, -0.076], [-0.07, -0.076, 11.481]], "positions_angstrom": {"Hf1": [9.82, 8.28, 0.69], "Hf2": [6.39, 10.63, 3.7], "Hf3": [3.21, 0.43, 2.74], "Hf4": [1.34, 8.07, 3.59], "Hf5": [1.79, 8.19, 10.33], "Hf6": [5.56, 7.29, 6.98], "Hf7": [5.02, 3.92, 2.46], "Hf8": [0.6, 6.17, 7.95], "Hf9": [10.5, 5.46, 2.31], "Hf10": [8.42, 5.91, 7.16], "Hf11": [3.77, 10.14, 5.66], "Hf12": [1.84, 3.45, 2.27], "Hf13": [9.34, 8.34, 8.86], "Hf14": [0.58, 10.73, 4.97], "Hf15": [7.4, 6.37, 3.82], "Hf16": [4.96, 10.08, 8.61], "Hf17": [9.96, 3.58, 8.81], "Hf18": [3.8, 6.68, 1.12], "Hf19": [6.39, 7.44, 10.22], "Hf20": [0.14, 4.32, 5.33], "N21": [3.0, 10.17, 9.88], "N22": [1.26, 10.11, 2.89], "N23": [10.41, 0.23, 6.31], "N24": [4.33, 10.01, 3.67], "N25": [6.77, 5.69, 5.77], "N26": [5.77, 7.52, 0.62], "N27": [3.21, 7.57, 2.92], "N28": [-0.15, 3.75, 3.24], "N29": [8.05, 8.77, 10.76], "N30": [10.16, 4.67, 6.95], "N31": [0.41, 4.94, 9.56], "N32": [5.6, 9.84, 10.6], "N33": [5.9, 3.23, 7.0], "N34": [0.13, 6.4, 4.53], "N35": [2.65, 0.86, 4.87], "N36": [6.21, 8.26, 3.45], "N37": [6.58, 3.26, 1.05], "N38": [10.32, 7.41, 7.2], "N39": [2.17, 6.42, 11.23], "N40": [5.38, 3.5, 9.83], "O41": [4.33, 7.89, 5.35], "O42": [5.39, 3.59, 4.41], "O43": [4.85, 5.0, 0.46], "O44": [5.8, 5.7, 2.91], "O45": [6.05, 0.85, 8.27], "O46": [3.55, 0.02, 7.58], "O47": [10.53, 1.79, 8.65], "O48": [4.35, 5.33, 6.32], "O49": [3.27, 4.53, 8.61], "O50": [7.12, 5.39, 10.91], "O51": [9.33, 2.32, 4.76], "O52": [8.28, 7.71, 2.04], "O53": [7.72, 0.86, 0.13], "O54": [3.26, 2.95, 6.56], "O55": [5.73, 0.74, 5.55], "O56": [3.17, 4.92, 2.18], "O57": [9.19, 3.77, 10.67], "O58": [1.89, 7.54, 8.53], "O59": [3.61, 2.39, 2.49], "O60": [2.57, 3.73, 10.94], "O61": [8.31, -0.14, 4.65], "O62": [9.6, 10.22, 8.66], "O63": [3.36, 8.66, 0.29], "O64": [2.17, 3.65, 4.31], "O65": [8.97, 2.17, 2.0], "O66": [6.62, 1.28, 2.65], "O67": [8.96, 6.23, 9.4], "O68": [0.69, 4.64, 0.92], "O69": [8.75, 5.17, 3.04], "O70": [10.76, 0.79, 3.36], "O71": [9.62, 6.13, 0.47], "O72": [10.89, 8.16, 10.39], "O73": [1.35, 1.44, 1.63], "O74": [0.79, 2.49, 5.97], "O75": [1.96, 9.22, 5.37], "O76": [1.73, 5.15, 6.59], "O77": [4.94, 7.91, 8.85], "O78": [6.12, 5.7, 8.39], "O79": [7.99, 1.48, 6.75], "O80": [5.44, 9.36, 6.83], "O81": [8.77, 7.02, 5.28], "O82": [7.54, 7.78, 7.85], "O83": [10.33, 10.18, 1.06], "O84": [6.92, 9.84, 1.54], "O85": [10.72, 8.76, 4.64], "O86": [3.07, 1.92, 9.27], "O87": [7.95, 4.03, 8.35], "O88": [1.12, 0.15, 8.35], "O89": [0.06, 7.61, 2.02], "O90": [4.17, 0.23, 1.01], "Si91": [2.61, 0.43, 8.86], "Si92": [5.66, 4.38, 5.75], "Si93": [6.31, 4.06, 8.46], "Si94": [2.3, 2.42, 5.38], "Si95": [6.02, 4.16, 11.29], "Si96": [10.72, 0.36, 7.96], "Si97": [0.38, 0.22, 2.14], "Si98": [9.03, 0.92, 5.64], "Si99": [1.39, 4.95, 10.96], "Si100": [10.34, 7.39, 5.42], "Si101": [3.14, 4.48, 7.02], "Si102": [9.96, 2.28, 3.25], "Si103": [7.15, 10.2, -0.09], "Si104": [4.07, 10.05, -0.21], "Si105": [6.72, 8.21, 1.81], "Si106": [4.5, 8.25, 3.76], "Si107": [7.47, 1.9, 1.4], "Si108": [3.61, 3.38, 9.73], "Si109": [6.37, 1.56, 6.84], "B110": [8.78, 5.3, 10.76]}}, "gap_in_hse06_ev": 4.3, "gap_in_r2scan_ev": 3.34, "levels": [{"charges": "0/−1", "above_valence_edge_in_hse06_ev": 1.19, "below_conduction_edge_in_hse06_ev": 3.11, "above_valence_edge_in_r2scan_ev": 0.63, "notes_on_hse06": ["Here a carrier lies mainly on the film's atoms beyond the defect's first neighbours at charge 0, in a trap that the film has anyway or that the defect made."]}], "states_in_hse06": [{"charge": "0", "unpaired_electrons": 1, "carriers": "some trapped elsewhere in the film", "lowest_of_the_charges_tried_at_fermi_levels": "below 1.19 eV", "formation_energy_in_r2scan_ev": 1.93, "bonds_of_the_added_B": "O at 1.39, O at 1.45, O at 1.53, O at 1.55 Å", "atoms_with_most_spin": [{"atom": "N26", "spin": 0.82, "from_the_added_atom_angstrom": 3.8, "bonds": "Si at 1.74, Hf at 2.26, Hf at 2.29 Å"}], "other_minima": [{"uncorrected_energy_over_this_in_hse06_ev": 0.7, "unpaired_electrons": 1}], "unpaired_electrons_tried_in_either_method": [1], "starts": {"HSE06": 3, "r²SCAN": 9}, "largest_force_ev_per_angstrom": 0.028, "relaxed_positions_of_atoms_that_moved_over_0.15_angstrom": {"Hf9": [10.35, 5.3, 1.91], "Hf19": [6.64, 7.26, 9.96], "N34": [0.31, 6.53, 4.91], "O57": [9.14, 4.09, 10.62], "O67": [8.71, 6.33, 9.48], "O68": [0.69, 4.53, 0.78], "O71": [9.45, 6.18, 0.29], "O89": [-0.05, 7.37, 2.1]}}, {"charge": "−1", "unpaired_electrons": 0, "lowest_of_the_charges_tried_at_fermi_levels": "above 1.19 eV", "formation_energy_in_r2scan_ev": 2.56, "correction_included_in_hse06_ev": 0.17, "bonds_of_the_added_B": "O at 1.39, O at 1.46, O at 1.52, O at 1.54 Å", "unpaired_electrons_tried_in_either_method": [0], "starts": {"HSE06": 1, "r²SCAN": 7}, "largest_force_ev_per_angstrom": 0.02, "relaxed_positions_of_atoms_that_moved_over_0.15_angstrom": {"Hf9": [10.35, 5.32, 1.9], "Hf19": [6.57, 7.24, 10.15], "N32": [5.55, 10.04, 10.63], "N34": [0.34, 6.53, 4.89], "O57": [9.19, 4.08, 10.61], "O67": [8.73, 6.32, 9.48], "O68": [0.72, 4.55, 0.79], "O71": [9.44, 6.17, 0.29], "O89": [-0.06, 7.39, 2.08]}}]}